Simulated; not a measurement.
{"formula": "TlUBr6", "space_group": "Cc", "property": "effective masses", "method": {"name": "r²SCAN+rVV10 without spin–orbit coupling or phonons, as the bare bands' conductivity masses, averaged over each edge's carriers at 300 K", "program": "The DFT code and BoltzTraP2 26.3.1"}, "notes": ["A carrier's mass is the harmonic mean over directions.", "The distance to the next band is the least at one k-point, among the states within 0.1 eV of the edge.", "The moments are held in their order, which a real crystal may have lost at 300 K. Another order, even of nearly the same energy, can halve or double a heavy mass.", "Values are capped at 50 mₑ. A heavier mass is only rough, and the interpolation's noise can make it far too light.", "In reality an actinide's 5f bands are much changed by spin–orbit coupling and by correlation, which are left out, so the figures for any edge that is made of them are only a rough guide.", "Coordinates of k are in the reciprocal axes of the conventional cell.", "The remaining notes are on the crystal's structure and ground state.", "A partly filled 5f shell has several states in r²SCAN, and a calculation can end in one that is up to 0.1 eV per atom above the lowest, with another gap and another ranking of the magnetic orders.", "The ground state's moments on uranium are the spins alone, without the orbital moments that spin–orbit coupling brings. The real moments on uranium, and their order, may be quite different, or they may vanish.", "r²SCAN puts the filled 5f levels of uranium too high and the empty ones too low, so the real gap may be much wider than r²SCAN's, as it was by 1.5 to 2 eV in our tests of three dioxides.", "With spin–orbit coupling a gap in r²SCAN+rVV10 is usually too narrow, so it needn't be nearer the real one than the gap without.", "r²SCAN+rVV10 can choose the wrong magnetic order, or give one to a crystal that really has none."], "caution": "Some of these results are doubtful; see the notes after them.", "values": {"electron_mass_mₑ": 6.9, "electron_masses_by_direction_mₑ": {"along a": 3.9, "along b": 5.5, "normal to the ab plane": "over 50"}, "electron_density_of_states_mass_mₑ": 8.9, "effective_density_of_conduction_states_at_300_K_per_cm3": 6.7e+20, "conduction_bottom_at": "zone-boundary point k = (0.5, 0.5, −0.5)", "distance_to_the_next_conduction_band_of_its_spin_eV": 0.03, "hole_mass_mₑ": "over 50", "hole_masses_by_direction_mₑ": {"along a": "over 50", "along b": "over 50", "normal to the ab plane": "over 50"}, "hole_density_of_states_mass_mₑ": 22, "effective_density_of_valence_states_at_300_K_per_cm3": 2.5e+21, "valence_top_at": "Γ", "distance_to_the_next_valence_band_of_its_spin_eV": 0.4}, "structure": {"cell": {"a": 7.482, "b": 12.94, "c": 12.617, "beta": 102.5}, "sites": [["Tl", "4a", 0, 0.0947, 0], ["U", "4a", 0.0284, 0.4269, 0.0876], ["Br", "4a", 0.0525, 0.4029, 0.4694], ["Br", "4a", 0.1984, 0.3174, 0.9566], ["Br", "4a", 0.2048, 0.1211, 0.4572], ["Br", "4a", 0.3576, 0.4688, 0.2181], ["Br", "4a", 0.3538, 0.0453, 0.2061], ["Br", "4a", 0.4878, 0.242, 0.703]], "relaxed_in": "r²SCAN+rVV10", "starting_structure": "a guess, made by putting other elements into another crystal's structure, and relaxing or resizing it with learned potentials"}, "ground_state": {"method": "r²SCAN+rVV10", "program": "dft", "energy_above_hull_meV_per_atom": 0, "magnetic_order": "antiferromagnetic", "kind_of_order_is_decided_in_this_method": false}, "notes_on_the_results": {"notes": ["Electrons, whose edge lies at the zone-boundary point k = (0.5, 0.5, −0.5): 3.93 mₑ along a, 5.51 along b and 1400 normal to the ab plane, with a harmonic mean of 6.86. Their density-of-states mass, with all bands and valleys, is 8.91 mₑ. At the edge's own wavevector, the next band of its spin lies 0.16 eV higher. Among the states within 0.1 eV of the edge, that vertical distance falls to about 0.03 eV.", "Holes, whose edge lies at Γ: 640 mₑ along a, 730 along b and 6900 normal to the ab plane, with a harmonic mean of 980. Their density-of-states mass, with all bands and valleys, is 21.6 mₑ. At the edge's own wavevector, the next band of its spin lies 0.40 eV lower. Among the states within 0.1 eV of the edge, that vertical distance is no smaller.", "HSE06 puts the valence top at zone-boundary point k = (0, 0, 0.5), so the holes' masses may differ from these.", "The gap of these bands, 1.54 eV, is well under HSE06's, 2.76, so their edges may be other states than the real ones, or have other shapes.", "The remaining notes are on the crystal's structure and ground state.", "The crystal's relaxation moved far from the starting structure.", "The crystal's strongest bonds, judged by their lengths, formed layers before its relaxation, and now form a three-dimensional network.", "The magnetic order is undecided, since the lowest states are too close to rank with confidence."], "on_the_method": {"known_error": "We have no test on magnets or on bands as narrow as its electrons' and holes', whose masses depend strongly on the functional, and whose real carriers often hop as small polarons."}}, "run_times": {"this_property": ["r²SCAN+rVV10 single point with band energies, 5 runs (16 atoms, 63 k-points, spin-polarised): from 65 s (bands at 42 k-points) to 4.1 min (bands at 320 k-points) on 16 vCPUs (Intel Xeon), summing to 14 min.", "BoltzTraP2, band interpolation and Boltzmann transport (16 atoms, 24 bands, 350 irreducible k-points): 10 s on 4 vCPUs (AMD EPYC).", "Together these used 3.7 vCPU-hours."]}}